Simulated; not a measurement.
{"formula": "AgV2AsO8", "space_group": "P-3m1", "property": "Bader charges", "method": {"name": "r²SCAN, with Bader's analysis of the density", "program": "our DFT code", "known_error": "In our tests on over 100 crystals, our DFT code's and VASP's mean charges of an element differed by 0.01 e in the median, and by about 0.3 e at most, in perchlorates, where our DFT code's match a calculation with all the electrons."}, "notes": ["Sites are numbered by element in the order of the structure's list, and are given only where an element's atoms differ by 0.05 e or more.", "A Bader charge is not an oxidation state: in a salt it's usually smaller, and in an alloy it also counts how the atoms share the space.", "Our own script averages the atoms' charges, and gives any maximum of the density on a bond between two like atoms of a non-metal or metalloid to those atoms.", "The remaining notes are on the crystal's structure and ground state.", "r²SCAN puts Cu's and Ag's filled d levels too high, so such a compound's gap is typically 0.8 to 1.5 eV too narrow, and can close."], "values": {"mean_charges_e": {"Ag": 0.79, "V": 2.29, "As": 3.06, "O": -1.05}, "charges_of_unlike_sites_e": {"O1": -0.83, "O2": -1.13}, "mean_basin_volumes_Å3": {"Ag": 18.4, "V": 7.7, "As": 5.5, "O": 15.1}}, "structure": {"cell": {"a": 5.394, "c": 6.414}, "sites": [["Ag", "1a", 0, 0, 0], ["V", "2d", "1/3", "2/3", 0.2483], ["As", "1b", 0, 0, 0.5], ["O", "2d", "1/3", "2/3", -0.001], ["O", "6i", 0.1549, 0.8451, 0.3313]], "relaxed_in": "r²SCAN", "starting_structure": "a calculated one from the Alexandria database"}, "ground_state": {"method": "r²SCAN", "program": "our DFT code", "energy_above_hull_meV_per_atom": 82, "magnetic_order": "none"}, "run_times": {"this_property": ["Our DFT code, r²SCAN single point with Bader charges (12 atoms, 288 k-points): 19 s on 4 vCPUs (AMD EPYC)."]}}